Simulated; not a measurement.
{"formula": "Mg2HgCdS4", "space_group": "I-42m", "property": "vacancy", "of": {"defect": "Mg vacancy", "charge": 0}, "method": {"name": "r²SCAN supercell, relaxed in a fixed cell", "program": "dft", "known_error": "In 25 pure metals the vacancy's energy was 0.3 eV from the measured one on average and up to 1.1 eV off, and five vacancies other than O's in compounds with a gap were 0.2 to 1.1 eV too low; no alloy or metallic compound was checked, and of magnetic compounds only two oxides, whose O vacancies were 0.3 and 0.9 eV too high."}, "notes": ["It is in a supercell of 64 atoms that repeats every 11.6 Å.", "In the compound the chemical potential of Mg is at most its element's, and wherever it is lower, the vacancy costs less by as much.", "Only the neutral defect was calculated, though in a crystal with a gap a charged one may cost less.", "The values leave out spin–orbit coupling.", "The remaining notes are on the crystal's structure and ground state.", "The gap in r²SCAN is typically 20 to 30% too narrow, by our tests."], "caution": "Some of these results are doubtful; see the notes after them.", "structure": {"cell": {"a": 5.799, "c": 11.475}, "sites": [["Mg", "4d", 0, 0.5, 0.25], ["Hg", "2a", 0, 0, 0], ["Cd", "2b", 0, 0, 0.5], ["S", "8i", 0.2479, 0.2479, 0.3673]], "relaxed_in": "r²SCAN", "starting_structure": "a calculated one from the Alexandria database"}, "values": {"formation_energy_with_its_atom_put_in_its_element_eV": 5.82, "element_as": "hcp Mg (space group P6_3/mmc)", "change_of_net_moment_muB": 0.0}, "ground_state": {"method": "r²SCAN", "program": "dft", "energy_above_hull_meV_per_atom": 27, "magnetic_order": "none"}, "notes_on_the_results": {"notes": ["With no atom moved, it would take 6.65 eV in a run without spin, and perhaps far less with spin.", "Relaxing moves the nearest atoms: 4 S by 0.06 to 0.57 Å inwards. The only distance that shortens by 0.4 Å or more, to under 3.6 Å, is S–S, from 3.96 to 2.11 Å.", "The crystal's gap in r²SCAN is 2.03 eV, and the vacancy leaves 2.0 electrons in it, about 0.3 eV above the valence band. Further filled levels lie up to about 0.2 eV above the valence band.", "A learned potential (PET-OMat) gave DFT its first guess. It also pushed the atoms around this vacancy to look for other minima, and the lowest that it reached in that way led DFT to the form that counts. Such a search can miss a still lower one. Two further starting structures for DFT had a new bond between two of the vacancy's anions. Those gave no clearly lower form. Also relaxed: the same site from a starting structure with bonded anions, 0.39 eV higher (its largest move is S's 1.02 Å and its shortest new contact is S–S at 2.10 Å); the same site from its first guess, 0.57 eV higher (its largest move is Hg's 0.12 Å)."]}, "run_times": {"this_property": ["The learned potential PET-OMat, relaxations of a supercell with a vacancy (63 atoms, 1 defect position): 37 s on 16 vCPUs (AMD EPYC).", "r²SCAN relaxation in a fixed cell, 6 runs (9 k-points): from 36 s to 1.8 min (both of those: 63 atoms, 7 steps) on 16 vCPUs, summing to 7.4 min.", "r²SCAN single point, 12 runs (63 atoms): from 25 s (9 k-points) to 2.5 min (9 k-points, spin-polarised) on 16 vCPUs (Intel Xeon), summing to 17 min.", "r²SCAN single point, 2 runs (8 atoms): 5 s (72 k-points) and 6 s (128 k-points) on 4 vCPUs (Intel Xeon).", "Together these used 6.7 vCPU-hours.", "Its runs, timed or not, include those on the perfect crystal, but not any shared ones behind its element's energy."]}}